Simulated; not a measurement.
{"formula": "Mg2Co3Ga", "space_group": "P6_3/mmc", "property": "Bader charges", "method": {"name": "r²SCAN, with Bader's analysis of the density", "program": "our DFT code", "known_error": "In our tests on over 100 crystals, our DFT code's and VASP's mean charges of an element differed by 0.01 e in the median, and by about 0.3 e at most, in perchlorates, where our DFT code's match a calculation with all the electrons."}, "notes": ["A Bader charge is not an oxidation state: in a salt it's usually smaller, and in an alloy it also counts how the atoms share the space.", "Our own script averages the atoms' charges, and gives any maximum of the density on a bond between two like atoms of a non-metal or metalloid to those atoms.", "Electrons between the atoms, as in an electride, count as an atom's unless the density has a maximum there.", "The remaining notes are on the crystal's structure and ground state.", "r²SCAN puts the magnetic metals Cr, Fe and Co too low in energy beside many of their compounds, so one that has been made can seem unstable, most of all where that element is among its competing phases.", "r²SCAN can give a metal moments that are too large, or that the real one lacks, and can choose the wrong order."], "caution": "The crystal's structure or ground state is in some doubt; see the notes after the results.", "values": {"mean_charges_e": {"Mg": 1.58, "Co": -0.87, "Ga": -0.56}, "mean_basin_volumes_Å3": {"Mg": 5.7, "Co": 17.9, "Ga": 17.9}}, "structure": {"cell": {"a": 4.895, "c": 8.021}, "sites": [["Mg", "4f", "1/3", "2/3", 0.0679], ["Co", "6h", 0.8296, 0.6592, 0.25], ["Ga", "2a", 0, 0, 0]], "relaxed_in": "r²SCAN", "starting_structure": "a calculated one from the Open Quantum Materials Database"}, "ground_state": {"method": "r²SCAN", "program": "our DFT code", "energy_above_hull_meV_per_atom": 9, "magnetic_order": "ferromagnetic"}, "notes_on_the_results": {"notes": ["The remaining notes are on the crystal's structure and ground state.", "The crystal lies 9 meV per atom above another structure of this formula, one from our own calculations in space group R-3m."]}, "run_times": {"this_property": ["Our DFT code, r²SCAN single point with Bader charges (12 atoms, 600 k-points, spin-polarised): 24 s on 16 vCPUs (AMD EPYC)."]}}